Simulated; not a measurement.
{"formula": "C14H16MgN2O12", "space_group": "P-1", "property": "spin–orbit splittings at the band edges", "method": {"name": "r²SCAN with spin–orbit coupling", "program": "dft", "known_error": "In our tests on 11 semiconductors with no atom heavier than tellurium, r²SCAN's split-off energies were typically 5% under the measured ones (in Carrier and Wei, arXiv:cond-mat/0403409), while its gaps are usually too narrow, and its spin splittings have had only one test against measurement (Sakano et al., arXiv:1205.3005)."}, "notes": ["The bands, and so the gap, were made self-consistent with spin–orbit coupling, with no atom moved.", "The crystal has an inversion, which with time reversal keeps every level twofold, so no band's spins are split.", "Coordinates of k are in the reciprocal axes of the conventional cell.", "The remaining notes are on the crystal's structure and ground state.", "In a crystal of molecules, the gap in r²SCAN+rVV10 was typically 35 to 45% narrower than by G₀W₀ in our tests."], "values": {"r²SCAN_gap_without_the_coupling_eV": 2.82, "r²SCAN_gap_with_the_coupling_eV": 2.82, "valence_top_at": "near k = (0.5, 0.04, −0.04)", "conduction_bottom_at": "Γ", "valence_spin_splitting_meV": 0, "valence_spin_splitting_coefficient_α_eV_Å": 0, "conduction_spin_splitting_meV": 0, "conduction_spin_splitting_coefficient_α_eV_Å": 0}, "structure": {"cell": {"a": 5.193, "b": 7.516, "c": 11.33, "alpha": 82.26, "beta": 80.34, "gamma": 73.37}, "sites": [["N", "2i", 0.0543, 0.9678, 0.6422], ["H", "2i", 0.2187, 0.6212, 0.0684], ["H", "2i", 0.1871, 0.512, 0.4364], ["H", "2i", 0.2236, 0.3935, 0.8602], ["H", "2i", 0.284, 0.0763, 0.7853], ["H", "2i", 0.346, 0.7213, 0.271], ["H", "2i", 0.4362, 0.7052, 0.9862], ["H", "2i", 0.4946, 0.0092, 0.8772], ["H", "2i", 0.4687, 0.185, 0.4733], ["Mg", "1a", 0, 0, 0], ["C", "2i", 0.1195, 0.2633, 0.1457], ["C", "2i", 0.1271, 0.6654, 0.7666], ["C", "2i", 0.2231, 0.7802, 0.6725], ["C", "2i", 0.2871, 0.4839, 0.7852], ["C", "2i", 0.3776, 0.4613, 0.3797], ["C", "2i", 0.4681, 0.7217, 0.5998], ["C", "2i", 0.4682, 0.5797, 0.2876], ["O", "2i", 0.1555, 0.0993, 0.6359], ["O", "2i", 0.1744, 0.0925, 0.1256], ["O", "2i", 0.1744, 0.0154, 0.3789], ["O", "2i", 0.2533, 0.3732, 0.0961], ["O", "2i", 0.2523, 0.7391, 0.0319], ["O", "2i", 0.2991, 0.061, 0.8704]], "relaxed_in": "r²SCAN+rVV10", "starting_structure": "a measured one from the Crystallography Open Database"}, "ground_state": {"method": "r²SCAN+rVV10", "program": "dft", "energy_above_hull_meV_per_atom": 304, "magnetic_order": "none"}, "notes_on_the_results": {"notes": ["Without the coupling, neither edge is a threefold level that lies clear of the other bands, so no split-off energy is given.", "The remaining notes are on the crystal's structure and ground state.", "Its volume ends 5% smaller than in the measured structure from which it began. The calculation leaves out thermal and zero-point expansion."]}, "run_times": {"this_property": ["r²SCAN single point, 2 runs (45 atoms): 5 s (24 k-points) and 17 s (105 k-points) on 16 vCPUs (AMD EPYC).", "r²SCAN single point with band energies, 2 runs (45 atoms, 24 k-points): 8 s (bands at 30 k-points) and 15 s (bands at 107 k-points) on 16 vCPUs (AMD EPYC).", "r²SCAN+SOC single point with band energies (45 atoms, 24 k-points, with a search for the band edges over many further k-points): 20 s on 16 vCPUs (Intel Xeon).", "Together these used 17 vCPU-minutes."]}}